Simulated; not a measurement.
{"formula": "Lu2Sn2O7", "space_group": "Fd-3m", "property": "Mössbauer parameters", "of": {"nucleus": "119Sn"}, "method": {"name": "r²SCAN", "program": "dft", "known_error": "In our tests its isomer shifts missed 27 measured ones by 0.12 mm/s on average, and its splittings were typically a quarter off, and too large for tin(II)."}, "notes": ["The parameters are for atoms at rest. The splitting has the sign of eQVzz, for the excited nucleus's tabulated quadrupole moment Q of −132 mb (Stone, IAEA, INDC(NDS)-0833, 2021).", "The isomer shift is against CaSnO₃ or SnO₂, from the density at the nucleus by a straight line that is fitted to measured shifts. How well it ranks similar crystals hasn't been tested.", "Spin–orbit coupling is left out, which can move the gradients at and beside Lu and Sn. In our tests it moved some heavy elements' by next to nothing, and Bi's in Bi₂Se₃ by over half.", "The remaining notes are on the crystal's structure and ground state.", "The gap in r²SCAN is typically 20 to 30% too narrow, by our tests."], "values": {"sites": {"Sn": {"isomer_shift_mm_per_s": 0.12, "quadrupole_splitting_mm_per_s": -0.9, "Vzz_1e21_V_per_m2": 10.8, "asymmetry": 0, "Vzz_axis": "along ⟨111⟩"}}}, "structure": {"origin_choice": 2, "cell": {"a": 10.3}, "sites": [["Lu", "16c", 0, 0, 0], ["Sn", "16d", 0.5, 0.5, 0.5], ["O", "8a", 0.125, 0.125, 0.125], ["O", "48f", 0.4098, 0.125, 0.125]], "relaxed_in": "r²SCAN", "starting_structure": "a calculated one from the Materials Project"}, "ground_state": {"method": "r²SCAN", "program": "dft", "energy_above_hull_meV_per_atom": 0, "magnetic_order": "none"}, "notes_on_the_results": {"notes": ["By Löwdin's projections, Sn's valence shell holds 0.81 s and 1.48 p electrons, of which the p orbital along the axis of Vzz holds 0.48 electrons, and the two across it 0.50 each on average. These counts move charge from anions to cations, so they compare only between sites with like neighbours, and to about 0.03 electron. So small an imbalance says little about the gradient. In a few test crystals an s electron was worth about +3.6 mm/s of shift, and a p electron −0.4."]}, "run_times": {"this_property": ["r²SCAN single point with electric field gradients (22 atoms, 5×5×5 k-mesh): 16 s on 4 vCPUs (AMD EPYC).", "r²SCAN single point (22 atoms, 5×5×5 k-mesh): 26 s on 4 vCPUs (AMD EPYC).", "Together these used 2.8 vCPU-minutes."]}}